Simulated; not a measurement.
{"formula": "RbCuH2", "space_group": "Fddd", "property": "refractive index and optical absorption", "method": {"name": "r²SCAN by independent particles, moved to HSE06's gap, without excitons, local fields, phonons or spin–orbit coupling", "program": "dft", "known_error": "In our tests on 54 crystals with direct gaps over 1.2 eV, it missed the refractive index measured below the gap by 3% on average, while Abbe numbers were about a quarter too high, and absorption near the edge was often only half the measured."}, "notes": ["The onsets share the error of HSE06's gap. In our tests on 80 compounds of Cu or Ag, HSE06 missed the measured gap by 0.35 eV on average, and was usually too narrow.", "Coordinates of k are in the reciprocal axes of the conventional cell.", "The remaining notes are on the crystal's structure and ground state.", "The gap in r²SCAN is typically 20 to 30% too narrow, by our tests."], "structure": {"origin_choice": 2, "cell": {"a": 4.662, "b": 11.519, "c": 20.807}, "sites": [["Rb", "16g", 0.125, 0.125, 0.2973], ["Cu", "8a", 0.125, 0.125, 0.125], ["Cu", "8b", 0.125, 0.125, 0.625], ["H", "32h", 0.1234, 0.2963, 0.4162]], "relaxed_in": "r²SCAN", "starting_structure": "a guess, made by putting other elements into another crystal's structure, and relaxing or resizing it with learned potentials"}, "values": {"refractive_index_at_long_wavelengths": 1.96, "electronic_permittivity": 3.84, "refractive_index_at_589_nm": 2.11, "refractive_index_at_589_nm_by_polarisation": {"along a": 2.42, "along b": 1.95, "along c": 1.94}, "birefringence_at_long_wavelengths": 0.292, "birefringence_at_589_nm": 0.476, "abbe_number": null, "onset_of_direct_absorption_at_1_per_μm_eV": 2.53, "onset_above_band_gap_eV": 0.04, "onset_of_direct_absorption_at_10_per_μm_eV": 3.01, "direct_absorption_at_589_nm_per_μm": 0, "efficiency_of_an_ideal_solar_cell_0.5_μm_thick_by_direct_absorption_percent": 11.5}, "ground_state": {"method": "r²SCAN", "program": "dft", "energy_above_hull_meV_per_atom": 0, "magnetic_order": "none"}, "notes_on_the_results": {"notes": ["Every transition is moved up by 0.79 eV, which makes the least direct gap 2.51 eV, as in HSE06. That is also its band gap, to within 0.02 eV.", "The transition across r²SCAN's least direct gap, at a point near k = (0.5, 0, 0), is weak: its Kane energy 2|p|²/m is 0.74 eV, as a mean over polarisations (2.2 along a, 0.00 along b and 0.00 along c). The first transition at that point whose mean Kane energy is 1 eV or more lies 1.83 eV higher.", "Some polarisation reaches 1 per μm at 2.51 eV, and at 3.29 eV all of them do, a spread of 0.78 eV. By axis, it is first reached at 2.51 eV along a, 3.29 eV along b and 2.85 eV along c.", "Up to 10 eV, the mean ε₂, smoothed by 0.1 eV, has peaks of 4.0 at 4.9 eV, 3.4 at 6.2 eV and 2.9 at 9.4 eV.", "The mean index rises by 0.2370 from 656 to 486 nm, for an Abbe number of 4.7, which doesn't count, since the crystal absorbs at or near those wavelengths.", "Sunlight (AM1.5G) offers 6.3 mA/cm² above the band gap of 2.49 eV, of which a film 500 nm thick on a mirror, with no reflection at its front, absorbs 5.7. With only the radiative loss of a perfect absorber with that gap, a film's efficiency would be 11.5%."]}, "run_times": {"this_property": ["HSE06 single point with band energies (16 atoms, 40 k-points, bands at 2 k-points): 26 s on 16 vCPUs (Intel Xeon).", "r²SCAN single point with independent-particle optics (16 atoms, 81 k-points, 117 bands, k·p interpolation between the k-points): 79 s on 4 vCPUs (Intel Xeon).", "r²SCAN single point with independent-particle optics (16 atoms, 81 k-points, 1 k-point for the optics, 25 empty bands): 23 s on 4 vCPUs (Intel Xeon).", "Together these used 14 vCPU-minutes."]}}